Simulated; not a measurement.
{"step": "C2H2* → 2 CH*", "covered_by": "B*, 24 in the cell, or 23.8 a nm²", "face": "Rh(111)", "about": "Part of a network of reactions for the thermal atomic layer deposition of Rh on itself. The slab was cut from the crystal at rev-vdW-DF2's lattice (a = 3.811 Å), and is 6.6 Å thick, with its lowest 50% of atoms held. In rev-vdW-DF2's tests of this slab with Cl, CO and an adatom, a finer k-mesh than the energies' moved an energy of adsorption by up to 0.01 eV (0.6%), a wider cell (where the site was the same) by 0.04 eV (2.1%), and more held layers by 0.06 eV (3.0%), where the percentages are of those energies' mean size. The clean slab has no moment in rev-vdW-DF2, but r²SCAN+rVV10 has a magnetic state that is 3 meV an atom lower, which isn't used.", "method": "Plane-wave PAW DFT in our DFT code. rev-vdW-DF2 made the structures and vibrations, from starts that learned potentials proposed, and r²SCAN+rVV10, optB88-vdW and RPBE are single points on those structures. optB88-vdW is close kin to rev-vdW-DF2, so their agreement shows little. RPBE has no dispersion, so it binds large fragments too weakly, to the slab and to each other. A star marks what is adsorbed. Energies are electronic, with no zero-point energy unless they say so. PET-MAD ran with D3 dispersion. The slab is Rh64, with its lowest 32 atoms held, in a cell of 1.01 nm² by 25 Å, with a dipole correction. Its k-mesh is 2×2 shifted for structures and 3×3 shifted for energies, which are extrapolated from a Gaussian smearing of 0.2 eV. Each energy had a search for lower electronic states. rev-vdW-DF2's also tested for a magnet, and the other methods have spin only where it found one. In a bond or a structure the slab's atoms are marked (s) and the layer's (l), and z is from the slab's highest atom under the layer alone. Atoms count as bonded within 1.22 times the sum of their covalent radii plus 0.1 Å, and hollows of different stacking aren't told apart. Wavenumbers are with the slab held still, so by the reduced mass the stretch of a bond to one of its atoms is too low, by up to about half where that atom is much the lighter. The layer is held still too, so the stretch of a heavy atom's bond to one of its light atoms can be several times too low. The layer serves as the surface. Its atoms stay near their places in the lowest arrangement found in which all touch the slab, and none of the slab's moves by over about 1.8 Å. Each energy is taken against that layer alone. Whatever the equation names is added to the whole layer. Whether such a layer would form, or last at a process's temperature, isn't tested here. Each reactant and product is at its lowest found, in a cell of its own with the whole layer.", "the_layer_alone_in_rev-vdW-DF2": {"copies_by_their_bonds": {"B to 3 Rh": 8, "B to 6 Rh": 6, "B to 4 Rh": 4, "B to 2 Rh": 3, "B to 5 Rh": 2, "B to 1 Rh": 1}, "contacts_of_bonding_length_between_copies": {"B–B": 23}, "copies_under_a_slab_atom": 8, "it_rebuilds_the_face": "It moves atoms of the slab by up to about 1.7 Å."}, "search": "The learned potential PET-MAD began 18 scans and 40 guesses with the bonds half made, and refined the lowest. DFT tried 3 of its lowest paths, and a lower one may exist. Moves between sites are taken to be faster than the step.", "known_errors": ["Against 15 barriers of small molecules on Ru, Rh, Ir and NiAl, derived from measurements (three are those of functionals that match molecular beams, one of them RPBE), the mean absolute error was 0.41 eV (46% of the mean size) in rev-vdW-DF2, 0.50 (55%) in r²SCAN+rVV10, 0.35 (39%) in optB88-vdW and 0.16 (18%) in RPBE. On average rev-vdW-DF2 put the 7 from the gas 0.56 eV (77%) too low, the 5 splittings on the surface 0.29 eV (31%) too low and the 3 recombinations 0.28 eV (22%) too high. In rev-vdW-DF2, 29 differences between them of over 0.2 eV (0.87 on average) were 58% off, and 86% had the right sign. So rev-vdW-DF2 missed our pass mark (0.2 eV and 25%, with differences under 50% off and 85% right in sign). RPBE met it. Trends between faces are barely tested. No measured case had a halogen, a precursor or a large ligand, or was on Mo or a silicide.", "That check is of clean faces. Among spectators only two values were checked, water's binding among O on Ru and CO's barrier to burning among O on Rh (with 0.44 of a layer, against the measured 0.5), and the mean absolute error was 0.18 eV (20% of the mean size) in rev-vdW-DF2, 0.33 (37%) in r²SCAN+rVV10, 0.18 (21%) in optB88-vdW and 0.27 (30%) in RPBE. These are too few for a pass.", "A lower arrangement may exist. A fragment that is no step's reactant has seldom had such a start.", "Of 161 random states and tops on covered faces, a search twice as long from another seed found one lower by over 0.1 eV for 29 (18%), by 1.12 eV at most, and only a higher one for 25. It found one for 1 of the 2 that had none.", "In 14 random cases with no spin in the narrower cells, VASP's r²SCAN+rVV10 gave the saddles' heights over their two ends within 0.008 eV of this program's on average (1.0% of their mean size), and 0.04 eV at worst."], "outcome": "The top is a saddle that was converged on DFT's forces, with a negative curvature along its mode. DFT relaxations from its two sides gave the structures before and after it. Those could stop at 0.05 eV/Å, so either may be a shelf and no true minimum.", "top_above_the_reactants_eV": {"covered": {"r²SCAN+rVV10": 1.15, "optB88-vdW": 1.07, "RPBE": 1.34}, "clean": {"rev-vdW-DF2": 0.68, "r²SCAN+rVV10": 0.65, "optB88-vdW": 0.73, "RPBE": 0.72}}, "top_above_the_free_molecule_eV": {"covered": {"rev-vdW-DF2": -2.42, "r²SCAN+rVV10": -2.48, "optB88-vdW": -2.42, "RPBE": -1.54, "range": "0.94 eV, 42% of their mean size (0.06 eV without RPBE)", "signs": "agree"}, "clean": {"rev-vdW-DF2": -2.18, "r²SCAN+rVV10": -2.5, "optB88-vdW": -1.98, "RPBE": -1.37}}, "top_above_the_products_eV": {"covered": {"r²SCAN+rVV10": 1.61, "optB88-vdW": 0.98, "RPBE": 1.49}, "clean": {"rev-vdW-DF2": 1.14, "r²SCAN+rVV10": 1.21, "optB88-vdW": 1.13, "RPBE": 1.13}}, "reaction_energy_eV": {"covered": {"r²SCAN+rVV10": -0.46, "optB88-vdW": 0.09, "RPBE": -0.15, "signs": "differ"}, "clean": {"rev-vdW-DF2": -0.46, "r²SCAN+rVV10": -0.57, "optB88-vdW": -0.4, "RPBE": -0.4}}, "rise_of_the_top_from_the_clean_face_eV": {"r²SCAN+rVV10": 0.02, "optB88-vdW": -0.43, "RPBE": -0.16, "signs": "too near zero to tell"}, "rates": {"about": "By transition-state theory, at kT/h over the highest in free energy of the top and the two sides, with no tunnelling, diffusion or count of equivalent paths. Where two fragments meet, a constant is per site, and is to be multiplied by both coverages. The adsorbate's atoms vibrate harmonically on a rigid slab, with imaginary modes and those under 50 cm⁻¹ raised to that, which understates the entropy of what is loosely bound. They leave out the layer's own vibrations and the entropy of its arrangements.", "°C": [200, 300, 400], "forward": {"rev-vdW-DF2_zero_point_change_to_the_top_eV": -0.07, "rev-vdW-DF2_prefactor_over_the_top_at_300_°C_per_s": "3.7e+12", "log10_rate_constant_per_s": {"rev-vdW-DF2": [2.2, 4.0, 5.3], "r²SCAN+rVV10": [1.0, 3.0, 4.5], "optB88-vdW": [1.9, 3.8, 5.1], "RPBE": [-1.0, 1.4, 3.1], "range": [3.2, 2.6, 2.2], "range_without_RPBE": [1.2, 1.0, 0.8]}}, "backward": {"rev-vdW-DF2_zero_point_change_to_the_top_eV": -0.03, "rev-vdW-DF2_prefactor_over_the_top_at_300_°C_per_s": "8.6e+12", "log10_rate_constant_per_s": {"rev-vdW-DF2": [-0.6, 1.8, 3.5], "r²SCAN+rVV10": [-4.0, -1.0, 1.1], "optB88-vdW": [2.8, 4.6, 5.9], "RPBE": [-2.6, 0.1, 2.0], "range": [6.8, 5.6, 4.8], "range_without_RPBE": [6.8, 5.6, 4.8]}}, "from_the_gas": {"about": "Of an ideal gas that is trapped at every collision, and then either leaves or takes this step, on 15 sites a nm².", "collisions_per_site_and_s_at_10_Pa": [16000.0, 14000.0, 13000.0], "log10_chance_per_collision": {"rev-vdW-DF2": [0.0, 0.0, 0.0], "r²SCAN+rVV10": [0.0, 0.0, 0.0], "optB88-vdW": [0.0, 0.0, 0.0], "RPBE": [0.0, 0.0, 0.0], "range": [0.0, 0.0, 0.0], "range_without_RPBE": [0.0, 0.0, 0.0]}}}, "in_rev-vdW-DF2": {"apart": {"C2H2*": "C to 1 B (×2)", "CH*": "C to 3 B and 1 Rh"}, "along_the_path": {"before": {"eV_against_the_top_on_the_structures_mesh": -0.81, "parting_C1–C3_Å": 1.51, "bonded": "C to 2 B; C to 2 B and 1 Rh"}, "top": {"eV_against_the_top_on_the_structures_mesh": 0.0, "parting_C1–C3_Å": 2.15, "bonded": "C to 2 B and 1 Rh (×2)"}, "after": {"eV_against_the_top_on_the_structures_mesh": -0.23, "parting_C1–C3_Å": 2.65, "bonded": "C to 2 B and 1 Rh (×2)"}}, "at_the_top": {"bonds_to_the_slab_Å": {"C1–B(l)": [1.53, 1.59], "C1–Rh(s)": [2.26], "C3–B(l)": [1.53, 1.6], "C3–Rh(s)": [2.2]}, "own_bonds_Å": {"C1–H2": 1.1, "C3–H4": 1.1}, "bader_charge_e": -2.26, "bader_charges_e": {"C1": -1.22, "H2": 0.09, "C3": -1.21, "H4": 0.08}, "work_function_eV": {"the_layer_alone": 5.31, "with_it": 4.83}, "wavenumbers_cm-1": "211i 331 513 611 726 764 803 827 978 1018 2988 3031", "structure_Å": "C1 0.00 0.00 0.89; H2 0.45 -0.79 1.51; C3 -1.95 0.54 1.62; H4 -2.31 0.12 2.57; Rh(s) -0.46 0.00 -1.32; B(l) -1.46 -0.50 0.51; B(l) 0.87 1.22 0.58; Rh(s) -3.18 0.55 -0.21; B(l) -2.09 2.02 1.27"}}, "notes": ["On the clean face, the C–C distance is already 2.11 Å in the minimum before the saddle, which is past what counts as a bond."], "doubts": ["Some of these results are doubtful; see the notes after them."], "notes_on_the_results": {"doubts": ["C2H2* moves distant atoms of the slab or the layer by up to 1.3 Å, so its energy may include a change of the face itself.", "CH* moves distant atoms of the slab or the layer by up to 1.58 Å, so its energy may include a change of the face itself.", "The top moves distant atoms of the slab or the layer by up to 1.32 Å, so its energy may include a change of the face itself."]}, "run_times": ["a search for a fragment's layers with the learned potential PET-MAD (88 atoms): 3,239 s on 16 vCPUs (AMD EPYC).", "anneals by molecular dynamics, and relaxations with a learned potential, and not DFT (88 atoms): 125 s on one shared H100.", "relaxations with a learned potential, and not DFT (88 atoms): 2 s on one shared H100.", "rev-vdW-DF2 relaxation of a slab in our DFT code, 5 runs (88 atoms): 79 to 314 s each on 16 vCPUs (AMD EPYC, Intel Xeon).", "rev-vdW-DF2 single point on a slab in our DFT code, with a search for lower electronic states, 4 runs (88 to 92 atoms): 64 to 324 s each on 16 vCPUs (AMD EPYC, Intel Xeon).", "a search for a fragment's poses with the learned potential PET-MAD (92 atoms): 361 s on 16 vCPUs (Intel Xeon).", "a search for a step's saddles with the learned potential PET-MAD, 2 runs (92 atoms): 2,418 to 3,218 s each on 16 vCPUs (AMD EPYC, Intel Xeon).", "rev-vdW-DF2 search for a saddle and its ends in our DFT code, with the learned potential PET-MAD choosing the steps (92 atoms): 1,040 s on 16 vCPUs (AMD EPYC).", "r²SCAN+rVV10 single point on a slab in our DFT code, with a search for lower electronic states, 2 runs (88 to 92 atoms): 182 to 220 s each on 16 vCPUs (AMD EPYC, Intel Xeon).", "optB88-vdW single point on a slab in our DFT code, with a search for lower electronic states, 2 runs (88 to 92 atoms): 61 to 68 s each on 16 vCPUs (AMD EPYC, Intel Xeon).", "RPBE single point on a slab in our DFT code, with a search for lower electronic states, 2 runs (88 to 92 atoms): 68 to 98 s each on 16 vCPUs (Intel Xeon).", "rev-vdW-DF2 force constants of an adsorbate by finite differences in our DFT code (92 atoms): 671 s on 16 vCPUs (Intel Xeon)."]}